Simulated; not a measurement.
{"formula": "HgSb4S8", "space_group": "C2/c", "property": "relaxed structure and ground state", "method": {"name": "HSE06", "program": "VASP 6.6.1", "in_general": "The crystal is relaxed with density functional theory in VASP, a plane-wave PAW code, using HSE06, a hybrid functional with a quarter of exact exchange at short range, with spin. DFT starts from a learned potential's guess (PET-MAD or PET-OMat) where that lies near the starting structure, and from the starting structure too where the guess goes far. A few collinear magnetic orders are tried wherever a moment survives, and the relaxation keeps the starting symmetry unless such an order lowers it. All this is at 0 K, for perfectly ordered crystals, without zero-point energy, spin–orbit coupling, a Hubbard U or long-range dispersion forces. VASP gives the energies, forces and stresses, and our own optimiser moves the atoms and the cell, with the stress corrected for the finite cutoff."}, "structure": {"cell": {"a": 22.173, "b": 4.13, "c": 30.434, "beta": 103.51}, "sites": [["Hg", "4a", 0, 0, 0], ["Hg", "4e", 0, 0.5025, 0.25], ["Sb", "8f", 0.0703, 0.1086, 0.8683], ["Sb", "8f", 0.0711, 0.3921, 0.1178], ["Sb", "8f", 0.2163, 0.4135, 0.0432], ["Sb", "8f", 0.2169, 0.1413, 0.792], ["S", "8f", 0.0383, 0.0183, 0.6707], ["S", "8f", 0.0373, 0.4824, 0.4214], ["S", "8f", 0.0903, -0.0057, 0.5585], ["S", "8f", 0.089, 0.4971, 0.3094], ["S", "8f", 0.1841, 0.4534, 0.2293], ["S", "8f", 0.1849, 0.0216, 0.9795], ["S", "8f", 0.2235, 0.0288, 0.6484], ["S", "8f", 0.2232, 0.4822, 0.8984]], "relaxed_in": "HSE06", "starting_structure": "a measured one from the Crystallography Open Database", "before_relaxation": {"space_group": "C2/c", "cell": {"a": 21.426, "b": 3.995, "c": 30.154, "beta": 104.26}, "sites": [["Hg", "4a", 0, 0, 0], ["Hg", "4e", 0, 0.4966, 0.25], ["Sb", "8f", 0.0747, 0.062, 0.8695], ["Sb", "8f", 0.0751, 0.4411, 0.1194], ["Sb", "8f", 0.2133, 0.435, 0.0423], ["Sb", "8f", 0.2137, 0.1015, 0.7917], ["S", "8f", 0.0394, 0.0128, 0.6727], ["S", "8f", 0.0387, 0.4879, 0.4226], ["S", "8f", 0.0936, 0.0013, 0.5595], ["S", "8f", 0.0937, 0.4915, 0.3101], ["S", "8f", 0.1814, 0.4673, 0.2278], ["S", "8f", 0.1817, 0.0138, 0.978], ["S", "8f", 0.2224, 0.0226, 0.6487], ["S", "8f", 0.2219, 0.4866, 0.8986]]}}, "values": {"volume_Å3_per_atom": 26.05, "density_g_per_cm3": 4.63, "formation_energy_eV_per_atom": -0.235, "magnetic_order": "none"}, "measured": ["Measured at an unlisted temperature: a = 21.426 Å, b = 3.995 Å, c = 30.154 Å and β = 104.26° (Borisov et al., Crystallography Reports 55, 224, 2010; COD 9017849). The relaxed volume is 8.3% larger. In the measured cell, the relaxed fractional coordinates put every atom within 0.22 Å of its measured place."], "notes_on_the_results": {"notes": ["Relaxed HgSb₄S₈: space group C2/c, 52 atoms in the primitive cell, 26.05 Å³ per atom, 4.63 g/cm³", "Neighbours: Hg1 and Hg2 have 2 S at 2.34 to 2.35 Å (179 to 180° apart) [more S from 3.36 Å]. Sb1, Sb2, Sb3 and Sb4 have 5 S (3 at 2.45 to 2.56 and 2 at 3.09 to 3.21 Å) [SbS₃ trigonal pyramid; more S from 3.35 Å]. S1, S2, S5 and S6 have 3 Sb (2 at 2.45 to 2.56 and 1 at 3.09 to 3.15 Å, the nearest two 92 to 101° apart). S3 and S4 have 1 Hg at 2.34 to 2.35 Å and 2 Sb (1 at 2.52 to 2.53 and 1 at 3.16 to 3.20 Å). S7 and S8 have 1 S at 2.06 Å and 2 Sb (1 at 2.55 and 1 at 3.17 to 3.21 Å). The shortest Sb–Sb distance is 3.58 Å and Hg–Sb 3.91 Å.", "The strongest bonds, judged by their lengths, form layers, and the shortest contact between those is Sb–S at 3.35 Å.", "DFT ends in this structure both from the starting structure and from a learned potential's guess. Those two relaxations were in r²SCAN, from whose result HSE06 went on.", "Formation energy: −0.235 eV per atom, from solid Hg (space group R-3m), rhombohedral Sb (space group R-3m) and orthorhombic S₈ (space group Fddd).", "Magnetism: no moments.", "r²SCAN had relaxed the crystal to 25.41 Å³ per atom.", "Band gap (HSE06): no result, since the search for the band edges couldn't be completed."]}, "run_times": {"this_calculation": ["The learned potential PET-MAD, first guess at the structure, which DFT may not use (52 atoms): 16 s on 4 vCPUs (Intel Xeon).", "The learned potential PET-OMat, finite-difference Hessian to precondition DFT's relaxation, 4 runs (52 atoms): 16 to 19 s each on 4 vCPUs, summing to 67 s.", "Our DFT code, r²SCAN relaxation, 2 runs (52 atoms): 17 s (3 k-points, 8 steps) and 62 s (20 k-points, 9 steps) on 16 vCPUs (AMD EPYC)."]}}